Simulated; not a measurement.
{"formula": "Na2SiO2(OH)2·4H2O", "space_group": "P-1", "property": "point defect", "of": {"defect": "N on O's site", "site": ["O", "2i", 0.2598, 0.9761, 0.3511]}, "method": {"name": "r²SCAN+rVV10 supercell at one k-point, searched from several starting structures in PBEsol, corrected for its size, and set against HSE06's band edges", "program": "VASP 6.6.1, with our DFT code for the band edges and the permittivity, and pydefect 0.10.1 for the correction", "known_error": "Twenty-four acceptors' levels were 0.26 eV from measured ones on average, and mostly too deep; formation energies were 0.5 eV off for Schottky and Frenkel pairs, nearly all in halides, and a like calculation of neutral oxygen vacancies was 0.8 eV off."}, "notes": ["Only the nearest neighbours are listed, so longer bonds may be left out.", "The remaining notes are on the crystal's structure and ground state.", "The gap in r²SCAN+rVV10 is typically 20 to 30% too narrow, by our tests."], "caution": "Some of these results are doubtful; see the notes after them.", "values": {"stable_charges": null, "transition_levels": null, "formation_energy_with_fermi_level_at_valence_band_top_eV": null, "formation_energy_with_fermi_level_in_mid_gap_eV": null}, "structure": {"cell": {"a": 6.593, "b": 7.843, "c": 8.425, "alpha": 108.71, "beta": 98.05, "gamma": 105.1}, "sites": [["Na", "2i", 0.129, 0.3133, 0.1612], ["Na", "2i", 0.3168, 0.5429, 0.6502], ["H", "2i", 0.0062, 0.8437, 0.2143], ["H", "2i", 0.0703, 0.7697, 0.5797], ["H", "2i", 0.1395, 0.1671, 0.4131], ["H", "2i", 0.1533, 0.469, 0.8915], ["H", "2i", 0.2488, 0.1908, 0.8454], ["H", "2i", 0.2821, 0.9181, 0.4399], ["H", "2i", 0.2912, 0.6869, 0.9879], ["H", "2i", 0.3846, 0.6795, 0.4051], ["H", "2i", 0.422, 0.139, 0.0422], ["H", "2i", 0.4586, 0.68, 0.2385], ["Si", "2i", 0.4699, 0.0359, 0.2667], ["O", "2i", 0.0868, 0.2745, 0.4215], ["O", "2i", 0.1286, 0.2398, 0.8729], ["O", "2i", 0.1722, 0.5959, 0.8868], ["O", "2i", 0.2598, 0.9761, 0.3511], ["O", "2i", 0.3254, 0.8167, 0.5766], ["O", "2i", 0.3847, 0.1541, 0.1551], ["O", "2i", 0.4198, 0.5964, 0.3032], ["O", "2i", 0.4876, 0.1483, 0.857]], "relaxed_in": "r²SCAN+rVV10", "starting_structure": "a calculated one from the Materials Project"}, "ground_state": {"method": "r²SCAN+rVV10", "program": "our DFT code", "energy_above_hull_meV_per_atom": 3, "magnetic_order": "none"}, "notes_on_the_results": {"notes": ["Charges from +3 to −1 were calculated, in a supercell of 126 atoms whose images lie 9.5 Å apart. There, at one mean-value k-point, away from Γ, VASP relaxed 16 defect structures with PBEsol, and then, with r²SCAN+rVV10, the best at each charge that the defect held. A relaxation stops, often at its first step in the second functional, once it is predicted to gain under 4 meV more in the first or 8 meV in the second, and that gain is counted. One that runs out of steps may have up to 50 meV left. The size correction (after Kumagai and Oba) uses a static permittivity of 4.3 to 5.3 by axis. Of three sites it is on the one that is lowest at a charge of −1, by 0.27 and 0.76 eV in PBEsol. Its other charges were started only there, and on another site its levels may differ. Of the eight sites that O has, only three were calculated.", "The band edges are HSE06's, by our DFT code, 6.4 eV apart. Aligned by the mean electrostatic potential, HSE06's valence-band top lies 0.78 eV below r²SCAN+rVV10's, and its conduction-band bottom 0.47 eV above r²SCAN+rVV10's, whose gap is 5.16 eV with the supercell's settings. Unless it is said below, a deep level stays put while those edges move, so its depth changes by that edge's shift.", "The defect's levels aren't settled, since at a charge of +3 and 0 a run didn't finish or didn't settle.", "The study goes on without counting those runs of the defect, so none of the numbers below is settled. That leaves no calculated state at a charge of +3, though one there may be stable. It may lie far lower, so any formation energy below may be far too high, and any charge beyond those that were calculated is a guess. As the Fermi level rises through the gap, the defect's charge goes from +2 to 0, then −1. (+2/0) lies 0.90 eV above the valence-band top and 5.51 eV below the conduction-band bottom. It takes more than one electron at once (negative U), and there the charge +1 lies 0.78 eV higher. (0/−1) lies 2.66 eV above the valence-band top and 3.75 eV below the conduction-band bottom. A missing state could only deepen the acceptor level.", "At a charge of −1, it has 3 H at 1.02 to 1.68 Å and 1 Si at 1.72 Å, where O had 2 H at 1.01 to 1.84 Å and 1 Si at 1.67 Å. At a charge of 0, with one unpaired electron and 77% of the atoms' spin on one N, it has 1 H at 1.04 Å and 1 Si at 1.74 Å, where O had 1 H at 1.01 Å and 1 Si at 1.67 Å. At a charge of +2, with one unpaired electron and 67% of the atoms' spin on one N, it has 1 O at 1.46 Å and 1 Si at 1.75 Å, where O had 1 H at 1.01 Å and 1 Si at 1.67 Å (of which 1 H is now 2.17 Å away), and lies 0.7 Å off the site, and one H atom has moved 0.8 Å away from the defect's site.", "Formation energy, not settled: 3.34 eV with the Fermi level in mid-gap (2.08 eV at the valence-band top and 0.13 eV at the conduction-band bottom), under the conditions of growth that favour the defect most, with chemical potentials, counted from the elements at 0 K, of −1.03 eV for N and −1.84 eV for O, in equilibrium with H₂ gas at 1000 K and 1 bar, N₂ gas at 1000 K and 1 bar, solid Na₂SiO₃ from the Materials Project and solid Na₂SiO₂(OH)₂·5H₂O from the Materials Project. These energies put the crystal 3 meV per atom above its competing phases of other formulas, which is within the functional's error, so it is taken as level with them, which narrows the chemical potentials' range or fixes them.", "At a charge of 0 the defect can capture an electron from the conduction-band bottom, which frees 3.75 eV. Its luminescence isn't settled, since its levels aren't, so these numbers are only for information. The atoms then move, by 2.0 amu^½ Å in mass-weighted distance, and give 1.76 eV to phonons, so the emission peaks at 1.98 eV. Of that relaxation, 0.48 eV is the correction for the cell's size, mostly for the ions' polarisation beyond it. The motion and its forces are only those within the cell. By the forces that set off that motion, the phonons' mean energy is 149 meV, and so the Huang–Rhys factor is 12. That makes the band 1.21 eV wide at half its height in the cold, and 1.21 eV at 300 K. The two states' parabolas cross 0.56 eV up, which is the classical barrier to capture without light. Any error in HSE06's gap passes into these energies.", "At a charge of +3 and 0 at least one starting structure didn't settle, or rearranged the whole cell, and is left out."]}, "run_times": {"this_property": ["Our DFT code, r²SCAN single point, 2 runs (42 atoms): 7 s (36 k-points) and 17 s (120 k-points) on 16 vCPUs (AMD EPYC).", "Our DFT code, r²SCAN single point with band energies, 2 runs (42 atoms, 36 k-points): 11 s (bands at 30 k-points) and 21 s (bands at 145 k-points) on 16 vCPUs (AMD EPYC).", "Our DFT code, HSE06 single point with band energies (42 atoms, 18 k-points, bands at 1 k-point): 1.7 min on 16 vCPUs (AMD EPYC).", "Our DFT code, r²SCAN single point with band energies (42 atoms, 60 k-points, bands at 4 k-points): 26 s on 16 vCPUs (AMD EPYC).", "Our DFT code, r²SCAN DFPT Γ-point phonons, permittivity and Born charges with their ground state (42 atoms, 36 k-points, further k-points of its own for the field's response): 87 s on 16 vCPUs (AMD EPYC).", "pydefect, finite-size charge corrections, 20 runs: 2 to 4 s each on 4 vCPUs, summing to 57 s.", "Its runs, timed or not, include those on the perfect crystal, and any on an element, but not those behind its hull of competing phases."]}}